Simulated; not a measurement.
{"formula": "UNi2Ru", "space_group": "P4/mmm", "property": "electric field gradients and quadrupole couplings", "method": {"name": "r²SCAN", "program": "our DFT code", "known_error": "In our tests on 74 crystals, 83 quadrupole couplings of various elements lay typically 10% from the measured ones, and within 25% four times in five, though small ones can be far off."}, "notes": ["The gradients are for atoms at rest. Vzz is the tensor's principal value of largest size. A coupling is the size of eQVzz/h, for the isotope's tabulated quadrupole moment Q (Stone, IAEA, INDC(NDS)-0833, 2021).", "Spin–orbit coupling is left out, which can move the gradients at and beside U. In our tests it moved some heavy elements' by next to nothing, and Bi's in Bi₂Se₃ by over half.", "The gradient at Ni is less sure than the known error says. In our repeats of gradients over 0.3 × 10²¹ V/m² that passed our other checks, our DFT code's and VASP's sizes differed by over a quarter at 17 of 48 sites of Ni and 12 of 44 of Ir, against 4% of all others.", "The remaining notes are on the crystal's structure and ground state.", "DFT can miss strong correlation in the 5f bands of uranium, so the real states at the Fermi level may be quite different."], "caution": "Some of these results are doubtful; see the notes after them.", "structure": {"cell": {"a": 3.773, "c": 3.978}, "sites": [["U", "1a", 0, 0, 0], ["Ni", "2e", 0, 0.5, 0.5], ["Ru", "1c", 0.5, 0.5, 0]], "relaxed_in": "r²SCAN", "starting_structure": "a calculated one from the Alexandria database"}, "values": {"sites": {"U": {"Vzz_1e21_V_per_m2": null}, "Ni": {"Vzz_1e21_V_per_m2": -5.27, "asymmetry": 0.13, "Vzz_axis": "at right angles to c", "isotope": "61Ni", "quadrupole_coupling_size_MHz": 20.7, "highest_NQR_line_MHz": 10.4}, "Ru": {"Vzz_1e21_V_per_m2": -13.3, "asymmetry": 0.0, "isotope": "101Ru", "quadrupole_coupling_size_MHz": 147, "highest_NQR_line_MHz": 44.2}}}, "ground_state": {"method": "r²SCAN", "program": "our DFT code", "energy_above_hull_meV_per_atom": 0, "magnetic_order": "none"}, "notes_on_the_results": {"notes": ["In 10²¹ V/m², Vzz comes out as −25.3 (asymmetry 0.00) at U. That isn't given as a value, since the f shell may be partly filled, and this calculation can't be relied on for which of its orbitals are filled.", "Among the atoms of Ni, Vzz lies along 2 different directions.", "By Löwdin's projections, Ni's d orbitals hold 8.78 electrons, and dxy + dx²−y² − (dxz + dyz)/2 − dz² is −0.08, with z along the axis of Vzz. These counts move charge from anions to cations, so they compare only between sites with like neighbours, and to about 0.03 electron. A positive imbalance makes Vzz more positive, but uneven p orbitals, which aren't counted, often outweigh it.", "At Ru, a coarser mesh of k-points may change the gradient by up to a quarter, or by 0.04 × 10²¹ V/m² where it is small.", "The remaining notes are on the crystal's structure and ground state.", "Spin–orbit coupling takes the ground state's density of states at the Fermi level from 0.42 to 0.33 per eV per atom."]}, "run_times": {"this_property": ["Our DFT code, r²SCAN single point with electric field gradients (4 atoms, 17,100 k-points): 46 s on 16 vCPUs (Intel Xeon).", "Our DFT code, r²SCAN single point with electric field gradients (4 atoms, 6,750 k-points): 33 s on 4 vCPUs (AMD EPYC).", "Our DFT code, r²SCAN single point (4 atoms, 3,564 k-points): 25 s on 4 vCPUs (AMD EPYC).", "Together these used 16 vCPU-minutes."]}}